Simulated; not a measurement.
{"formula": "Sr2InSn2", "space_group": "C2/m", "property": "electric field gradients and quadrupole couplings", "method": {"name": "r²SCAN", "program": "dft", "known_error": "In our tests on 74 crystals, 83 quadrupole couplings of various elements lay typically 10% from the measured ones, and within 25% four times in five, though small ones can be far off."}, "notes": ["The gradients are for atoms at rest. Vzz is the tensor's principal value of largest size. A coupling is the size of eQVzz/h, for the isotope's tabulated quadrupole moment Q (Stone, IAEA, INDC(NDS)-0833, 2021). A site's number counts its element's sites in the structure's order.", "Spin–orbit coupling is left out, which can move the gradients at and beside In and Sn. In our tests it moved some heavy elements' by next to nothing, and Bi's in Bi₂Se₃ by over half."], "caution": "Some of these results are doubtful; see the notes after them.", "structure": {"cell": {"a": 12.509, "b": 4.944, "c": 11.664, "beta": 116.14}, "sites": [["Sr", "4i", 0.0054, 0, 0.1732], ["Sr", "4i", 0.178, 0, 0.6051], ["In", "4i", 0.3045, 0, 0.1533], ["Sn", "4i", 0.3471, 0, 0.9214], ["Sn", "4i", 0.4638, 0, 0.6071]], "relaxed_in": "r²SCAN", "starting_structure": "a calculated one from the Alexandria database"}, "values": {"sites": {"Sr1": {"Vzz_1e21_V_per_m2": 3.56, "asymmetry": 0.53, "isotope": "87Sr", "quadrupole_coupling_size_MHz": 26.3, "highest_NQR_line_MHz": 4.28}, "Sr2": {"Vzz_1e21_V_per_m2": -2.52, "asymmetry": 0.44, "isotope": "87Sr", "quadrupole_coupling_size_MHz": 18.6, "highest_NQR_line_MHz": 3.05}, "In": {"Vzz_1e21_V_per_m2": -2.83, "asymmetry": 0.77, "Vzz_axis": "along b", "isotope": "115In", "quadrupole_coupling_size_MHz": 52.7, "highest_NQR_line_MHz": 8.35}, "Sn1": {"Vzz_1e21_V_per_m2": -7.85, "asymmetry": 0.19}, "Sn2": {"Vzz_1e21_V_per_m2": -20.4, "asymmetry": 0.46}}}, "ground_state": {"method": "r²SCAN", "program": "dft", "energy_above_hull_meV_per_atom": 43, "magnetic_order": "none"}, "notes_on_the_results": {"notes": ["By Löwdin's projections, In's p orbital along the axis of Vzz holds 0.71 electrons, and the two across it 0.67 each on average. These counts move charge from anions to cations, so they compare only between sites with like neighbours, and to about 0.03 electron. In our tests an imbalance of under 0.2 electron followed the gradient poorly.", "At Sr1, Sr2, Sn1 and Sn2, a coarser mesh of k-points may change the gradient by up to a quarter, or by 0.04 × 10²¹ V/m² where it is small."]}, "run_times": {"this_property": ["r²SCAN single point with electric field gradients, 2 runs (10 atoms): 21 s (675 k-points) and 35 s (1,512 k-points) on 16 vCPUs (AMD EPYC).", "r²SCAN single point (10 atoms, 288 k-points): 15 s on 16 vCPUs (AMD EPYC).", "Together these used 19 vCPU-minutes."]}}